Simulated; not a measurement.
{"formula": "Y2Fe3B6", "space_group": "Cmmm", "property": "orbital make-up of the electronic states", "method": {"name": "r²SCAN, with Löwdin's projections of the states", "program": "our DFT code", "known_error": "In our tests on 61 crystals, our DFT code and VASP agreed within 0.05 eV on a centre and 1 point on a share nine times in ten, but another choice of orbitals often changes a share by 10 to 60% of itself, and typically moves a centre by 0.1 eV, or by 0.3 for an early metal's d and 0.7 for a metal's p."}, "notes": ["Our DFT code projects the states on free atoms' orbitals, made orthogonal by Löwdin's method, and our own script averages over energy, so counts and shares are approximate.", "A shell's centre is the mean energy of the middle 80% of its filled states, over all its element's atoms, and its marks are the means around their 10% and 90% points. Its count includes its share of the bonds, so a formally empty shell has one too.", "Energies are from the Fermi level, and states are counted down to −12 eV, or −17 for Y 4d and B 2p. A shell may have gaps between its marks, so its centre is a mean and needn't be a level. Weight in a distant band can pull a mark far out, and the centre too.", "Densities of states are of both spins, and are converged to about 5%, except beside narrow peaks and in dips. Those at the Fermi level are averaged over about 0.1 eV, so beside a steep edge they take in its tail.", "The rest of the states lies in shells that aren't named, such as most elements' outer s, or in no orbital, as between the atoms. Most metals' empty p shells aren't projected on, so their neighbours' counts and shares take in part of that weight.", "The d shell of Y is wide enough to take in part of the neighbours' states, so its weight in the filled states and at the Fermi level can be too high.", "The remaining notes are on the crystal's structure and ground state.", "r²SCAN puts the magnetic metals Cr, Fe and Co too low in energy beside many of their compounds, so one that has been made can seem unstable, most of all where that element is among its competing phases.", "r²SCAN can give a metal moments that are too large, or that the real one lacks, and can choose the wrong order."], "values": {"filled_shells": {"Y 4d": {"electrons_per_atom": 2.0, "centre_eV": -3.52, "lower_mark_eV": -9.0, "upper_mark_eV": -0.7}, "Fe 3d": {"electrons_per_atom": 6.7, "centre_eV": -2.77, "lower_mark_eV": -4.8, "upper_mark_eV": -1.0}, "B 2p": {"electrons_per_atom": 2.6, "centre_eV": -4.07, "lower_mark_eV": -8.5, "upper_mark_eV": -1.2}}, "states_at_the_fermi_level_per_eV_per_atom": 0.3, "mean_states_per_eV_per_atom_in_ranges_from_the_fermi_level": {"−1.5 to 0 eV": 0.44, "−0.3 to 0 eV": 0.28, "0 to 0.3 eV": 0.34, "0 to 1.5 eV": 0.46}, "shares_at_the_fermi_level_percent": {"Fe 3d": 54, "B 2p": 21, "Y 4d": 19, "the rest": 6}, "states_at_the_fermi_level_per_eV_per_atom_of_its_element": {"Y 4d": 0.32, "Fe 3d": 0.59, "B 2p": 0.12}}, "structure": {"cell": {"a": 7.62, "b": 8.949, "c": 3.481}, "sites": [["Y", "4i", 0, 0.2151, 0], ["Fe", "2c", 0.5, 0, 0.5], ["Fe", "4g", 0.292, 0, 0], ["B", "4h", 0.1195, 0, 0.5], ["B", "8q", 0.2345, 0.3469, 0.5]], "relaxed_in": "r²SCAN", "starting_structure": "a calculated one from the Alexandria database"}, "ground_state": {"method": "r²SCAN", "program": "our DFT code", "energy_above_hull_meV_per_atom": 29, "magnetic_order": "antiferromagnetic"}, "notes_on_the_results": {"notes": ["Within 1.5 eV of the Fermi level the density of states, per eV and atom and averaged over about 0.1 eV, is highest (0.68) at −1.45 eV. Within 1.5 eV of the Fermi level it is lowest (0.28) at −0.25 eV."]}, "run_times": {"this_property": ["Our DFT code, r²SCAN single point with density of states (22 atoms, 180 k-points, 1,368-point k-mesh for the density of states, spin-polarised): 81 s on 16 vCPUs (AMD EPYC)."]}}